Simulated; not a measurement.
{"formula": "HgSe", "space_group": "F-43m", "property": "dilute substitutional solute", "of": {"solute": "Mn"}, "method": {"name": "r²SCAN+rVV10 supercell, relaxed in a fixed cell and corrected for its strain", "program": "dft", "known_error": "In pure non-magnetic metals, plain r²SCAN missed 22 measured heats of solution by 0.13 eV on average and up to 0.5, 32 changes of volume by 0.6 Å³ and up to 3.8, with transition metals' the worst, and 18 bindings with a vacancy by 0.07 eV and up to 0.2, and all three heats at saturation were 0.3 to 0.7 eV too high; no compound was checked."}, "notes": ["One atom of Mn took the place of one of Hg or Se in a supercell of 54 atoms that repeats every 13.0 Å, and the atoms were relaxed in the fixed cell. Each of two unlike sites was calculated.", "The values leave out spin–orbit coupling.", "The remaining notes are on the crystal's structure and ground state.", "A real form can lie above another if it is made at high pressure or temperature. DFT can also misrank two forms, as r²SCAN puts rutile above anatase, and hcp Co above bcc."], "caution": "Some of these results are doubtful; see the notes after them.", "values": {"replaces": "Hg", "heat_of_solution_from_its_element_eV": -1.71, "chemical_potential_of_the_replaced_atom_for_that_heat_from_its_element_eV": -0.46, "heat_of_solution_at_saturation_eV": 0.15, "change_of_volume_Å3_per_solute_atom": -9.1, "solute_moment_μB": 4.3}, "structure": {"cell": {"a": 6.145}, "sites": [["Hg", "4a", 0, 0, 0], ["Se", "4c", 0.25, 0.25, 0.25]], "relaxed_in": "r²SCAN+rVV10", "starting_structure": "a measured one from the Crystallography Open Database"}, "ground_state": {"method": "r²SCAN+rVV10", "program": "dft", "energy_above_hull_meV_per_atom": 24, "magnetic_order": "none"}, "notes_on_the_results": {"notes": ["Its heat of solution on Hg is −1.71 eV, counted from antiferromagnetic δ-Mn (space group Im-3m, lower in r²SCAN+rVV10 than its usual form), so dissolving it gives off heat. That is for the growth of the host that favours the solute most, with a chemical potential, counted from the element at 0 K, of −0.46 eV for Hg, in equilibrium with elemental Se. The heat would be 0.88 eV on Se, in the growth that favours each. So those differences needn't be site preferences. The Mn prefers the site of Hg to that of Se by 3.05 eV where the host is grown poorest in Hg, and the site of Hg to that of Se by 2.14 eV where it is poorest in Se. At saturation the heat on Hg is 0.15 eV, with chemical potentials, counted from the elements at 0 K, of −1.40 eV for Mn and 0.00 eV for Hg, in equilibrium with solid MnSe from the Materials Project. The higher the heat at saturation, the less dissolves.", "With the Mn on Hg, relaxing moves the nearest atoms: 4 Se by 0.12 Å inwards. The Mn stays on the site, and as nearest neighbours has 4 Se at 2.54 Å. By the cell's stress and the host's bulk modulus, each atom of Mn would shrink the crystal by 9.1 Å³, or 31% of a mean atom's volume. The Mn has a moment of 4.28 μB. A real solute's may fluctuate or be screened, which this calculation can't show, and its size and heat depend on it. The cell has a net moment of 4.98 μB, along the solute's.", "With the Mn on Se, a check fails. Of the 37 atoms over 5.1 Å away, it moves 2 by more than the 0.5 Å that is allowed. The largest such move is Hg's 0.72 Å, so the supercell may be too small for it, or the crystal unstable. That bears only on a much dearer site's figure.", "No site between the atoms was calculated. Each cell was relaxed again after the Mn had been pushed 0.3 Å off its place, so that no symmetry could hold it. That lowered the cell's energy by 1.84 eV for the lone Mn on Se, and the results above are for that form. A lower form may still have been missed. Zero-point motion and the entropy of vibrations are left out.", "Only the neutral solute was calculated. The host's bands only touch or overlap slightly, so the real crystal may have a gap, and a charged solute may then cost less.", "The remaining notes are on the crystal's structure and ground state.", "The crystal lies 24 meV per atom above another structure of this formula, one from the Materials Project in space group P3_221.", "The ground state's bands, in r²SCAN+rVV10, touch or overlap only slightly, and that functional can close a real gap."]}, "run_times": {"this_property": ["Choice of a supercell: 4 s on 16 vCPUs (AMD EPYC).", "r²SCAN+rVV10 single point, 3 runs (2 atoms, 15×15×15 k-mesh): 6 s each on 4 vCPUs (AMD EPYC), summing to 18 s.", "r²SCAN+rVV10 single point, 6 runs (54 atoms, spin-polarised): from 26 s (2×2×2 k-mesh) to 12 min (5×5×5 k-mesh) on 16 vCPUs (AMD EPYC), summing to 18 min.", "r²SCAN+rVV10 relaxation in a fixed cell, 9 runs (54 atoms, 2×2×2 k-mesh): from 22 s (3 steps) to 9.8 min (spin-polarised, 30 steps) on 16 vCPUs (AMD EPYC), summing to 16 min.", "Together these used 9.1 vCPU-hours.", "Its runs, timed or not, include those on the perfect crystal, but not any shared ones behind its elements' energies and its competing phases."]}}